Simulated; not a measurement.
{"formula": "Mn5Pd15B", "space_group": "P4/mmm", "property": "magnetocrystalline anisotropy and orbital moments", "method": {"name": "r²SCAN with spin–orbit coupling, in the projected form, by second variation, summed by tetrahedra", "program": "dft", "known_error": "On 20 ferromagnetic metals in our tests, given their measured structures and orders, it had the measured easy direction for 16 and the anisotropy constant within a factor of two for 10, but another order can reverse its sign. r²SCAN has no unique form for spins that can tilt. On 60 random magnets with small cells, in the DFT code but with smearing, older PAW data and coarser k-meshes, the spin–orbit part in its multicollinear form, which we trust less, differed from the projected form's by a median of 21%, and had the other sign for 6. In the projected form, second variation came within 10% of self-consistent runs for 56 of the 58 of those that had both."}, "notes": ["The anisotropy is for 0 K, and includes the dipolar energy. We haven't tested the orbital moments against measurements.", "An element's sites are numbered as they come in the structure.", "The remaining notes are on the crystal's structure and ground state.", "r²SCAN can give a metal moments that are too large, or that the real one lacks, and can choose the wrong order."], "caution": "The crystal's structure or ground state is in some doubt; see the notes after the results.", "values": {"anisotropy_constant_MJ_per_m3": -0.29, "anisotropy_energy_meV_per_magnetic_atom": -0.11, "easy_plane_at_right_angles_to": "c", "direction_is_clear_of_the_k_point_error": true, "field_that_turns_it_out_of_the_plane_T": 0.79, "spin_magnetisation_T": 0.9, "orbital_moments_μB": {"spins along c": {"Mn1": 0.012, "Mn2": 0.012, "Mn3": 0.013, "Pd1": 0.016, "Pd2": 0.002, "Pd3": 0.011, "Pd4": 0.006, "Pd5": 0.018, "Pd6": 0.012}, "spins along a": {"Mn1": 0.012, "Mn2": 0.012, "Mn3": 0.012, "Pd1": 0.019, "Pd2": 0.003, "Pd3": 0.016, "Pd4": 0.002, "Pd5": 0.017, "Pd6": 0.011}}}, "structure": {"cell": {"a": 4.033, "c": 19.008}, "sites": [["Mn", "1a", 0, 0, 0], ["Mn", "2g", 0, 0, 0.1958], ["Mn", "2g", 0, 0, 0.3901], ["Pd", "1c", 0.5, 0.5, 0], ["Pd", "2e", 0, 0.5, 0.5], ["Pd", "2h", 0.5, 0.5, 0.1953], ["Pd", "2h", 0.5, 0.5, 0.3924], ["Pd", "4i", 0, 0.5, 0.0975], ["Pd", "4i", 0, 0.5, 0.2939], ["B", "1d", 0.5, 0.5, 0.5]], "relaxed_in": "r²SCAN", "starting_structure": "a calculated one from the Materials Project"}, "ground_state": {"method": "r²SCAN", "program": "dft", "energy_above_hull_meV_per_atom": 45, "magnetic_order": "ferromagnetic", "kind_of_order_is_decided_in_this_method": false}, "notes_on_the_results": {"notes": ["Spin–orbit coupling is added to the collinear state by second variation. In r²SCAN the spin moments within atomic spheres are Mn1 4.21, Mn2 4.21, Mn3 4.29, Pd1 0.23, Pd2 0.08, Pd3 0.19, Pd4 0.09, Pd5 0.23, Pd6 0.18 μB.", "The spins lie in the plane at right angles to c. Along c they cost 0.110 meV per magnetic atom more, so K = −0.285 MJ/m³, to within about 0.059 from the k-points and how they are summed.", "In meV per magnetic atom, the energy along a less that along c is made of −0.075 from spin–orbit coupling in second variation with smearing, −0.045 from removing the smearing and +0.010 from the dipolar fields between the atoms (without a sample's shape). Half the change in each element's spin–orbit energy is Mn −0.009, Pd −0.066, B +0.000. That splits what two elements cause together equally between them, and would add up to the first part if second order were exact. The shares leave out what removing the smearing adds, so they are at best a rough guide to which element causes the anisotropy.", "Orbital moments are means over a site's atoms, projected on orthogonalised (Löwdin) atomic orbitals, in second variation, and positive where parallel to the atom's spin.", "As a magnet it has no easy axis, and so no magnetic hardness.", "The dipolar part is summed over the spin density of the run without spin–orbit coupling. It leaves out each atom's field on itself, taking an atom to be all the points that lie nearest to it.", "In its projected form, r²SCAN sees the spin density only along the direction that is being tested, so a tilt of the spins away from that direction has no exchange field.", "The finest k-mesh has 1,296 points. The directions' energies are summed on it by tetrahedra, which have no smearing but converge more slowly with the k-mesh. The density, the spin and orbital moments and the elements' shares have a Gaussian smearing of 0.1 eV. The PAW data and the cutoff, of 528 eV, are the defaults of the DFT code.", "The remaining notes are on the crystal's structure and ground state.", "The magnetic order is undecided, since the lowest states are too close to rank with confidence."]}, "run_times": {"this_property": ["r²SCAN single point (21 atoms, 162 k-points, spin-polarised): 2.4 min on 8 vCPUs (Intel Xeon).", "NumPy and SciPy, dipolar sum over the spin density: 30 s on 8 vCPUs (Intel Xeon).", "r²SCAN single point with force-theorem magnetic anisotropy, continued from the converged state, 2 runs (21 atoms, 162 k-points, spin-polarised): 2.4 min and 12 min (1,296-point k-mesh for the non-self-consistent bands) on 8 vCPUs (Intel Xeon).", "Together these used 2.3 vCPU-hours."]}}